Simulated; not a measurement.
{"material": "amorphous Ge₂₆Se₆₉Te₅", "nominal_atomic_percent": {"Ge": 26.0, "Se": 69.0, "Te": 5.0}, "how_its_cells_were_made": "A learned potential (a NEP) cooled 6 melts of about 100 atoms (starting temperature 1200 K) at 0.7 K/ps, under 0.3 GPa, and another, PET-MAD, annealed them. VASP, in r²SCAN+rVV10 without spin, then relaxed each glass's atoms and volume at 0 K. The melts were cooled under a load, which was chosen to bring six trial glasses near their measured densities. So fast a quench leaves more disorder than a real glass has, and the composition may really crystallise or unmix.", "cell": "Number 4 of 6. One cell's values scatter about the glass's.", "atoms_in_the_cell": {"Ge": 26, "Se": 69, "Te": 5}, "structure": {"method": "A learned potential's quench, last relaxed in r²SCAN+rVV10 by our DFT code.", "cubic_cell_side_angstrom": 14.6, "positions_angstrom": {"Ge": [[3.04, 13.46, 4.41], [11.15, 13.83, 12.67], [3.63, 3.56, 1.83], [6.61, 8.47, 13.15], [5.24, 11.49, 13.02], [8.57, 0.77, 3.05], [14.58, 0.3, 4.89], [6.69, 5.37, 11.53], [5.34, 13.99, 10.51], [1.34, 9.92, 9.36], [9.84, 8.69, 11.12], [6.44, 2.59, 9.67], [9.98, 4.31, 2.36], [3.48, 4.63, 9.97], [11.6, 6.19, 4.93], [3.75, 12.12, 7.91], [14.58, 3.69, 9.27], [9.98, 1.42, 14.43], [6.35, 5.49, 2.93], [12.51, 8.71, 6.3], [1.18, 3.02, 12.4], [8.42, 12.79, 5.01], [6.15, 10.21, 5.96], [3.01, 6.38, 2.72], [11.53, 0.15, 5.37], [12.78, 8.2, 12.91]], "Se": [[8.88, 5.16, 10.54], [5.15, 7.4, 2.26], [13.39, 6.52, 6.45], [12.64, 4.11, 10.61], [4.59, 12.44, 3.04], [1.02, 1.78, 14.47], [11.22, 9.62, 8.08], [7.98, 0.54, 0.81], [4.33, 2.84, 8.67], [6.42, 11.95, 11.01], [0.1, 12.83, 11.3], [13.71, 3.06, 7.14], [6.95, 0.03, 4.58], [2.1, 12.23, 6.23], [1.41, 7.87, 3.45], [3.13, 1.46, 0.83], [13.56, 7.83, 10.7], [12.15, 5.07, 2.92], [6.71, 6.19, 13.73], [13.23, 13.37, 6.18], [10.21, 3.75, 0.08], [14.47, 11.77, 9.16], [9.48, 12.75, 7.1], [11.81, 14.58, 0.28], [3.62, 1.04, 5.16], [1.04, 1.85, 10.34], [8.59, 6.24, 2.36], [2.55, 5.28, 0.65], [14.38, 10.13, 6.02], [7.96, 4.16, 8.62], [4.7, 0.39, 12.58], [10.02, 0.57, 7.15], [12.9, 14.27, 11.09], [3.46, 13.05, 13.21], [4.4, 9.26, 13.02], [5.11, 6.39, 10.06], [1.01, 13.75, 3.15], [10.37, 7.61, 9.06], [5.99, 12.27, 7.17], [7.26, 8.65, 7.4], [7.48, 8.78, 10.96], [3.67, 10.27, 9.39], [10.91, 10.83, 10.94], [12.78, 1.71, 4.12], [6.02, 3.44, 1.76], [3.37, 14.03, 9.21], [3.11, 4.36, 4.02], [6.41, 3.05, 11.98], [9.86, 11.85, 12.83], [9.24, 2.79, 4.04], [6.19, 5.39, 5.31], [1.58, 1.4, 6.31], [10.51, 7.41, 12.99], [7.15, 0.4, 9.31], [7.91, 9.66, 0.14], [1.15, 8.53, 11.26], [13.7, 4.19, 12.75], [11.1, 8.45, 4.38], [12.94, 10.39, 13.8], [10.25, 13.58, 3.55], [1.79, 10.86, 0.61], [4.2, 9.14, 5.42], [1.05, 8.67, 7.33], [9.71, 1.08, 12.13], [6.54, 11.57, 0.43], [9.83, 5.32, 6.26], [3.04, 4.45, 12.3], [7.73, 10.72, 4.17], [1.58, 5.41, 8.77]], "Te": [[3.12, 10.19, 3.12], [7.94, 7.31, 5.35], [14.3, 6.93, 14.55], [11.21, 3.34, 7.69], [14.4, 9.52, 1.19]]}}, "density": {"method": "The volume that VASP's r²SCAN+rVV10 gave after the learned potential's quench.", "known_error": "It was about 4% under the measured density in 32 chalcogenide glasses and films.", "g_per_cm3": 4.26}, "thermal_conductivity": {"method": "Calculated by the harmonic theory of Allen and Feldman, in r²SCAN+rVV10 without spin, by our plane-wave PAW DFT code. That relaxed the cell's atoms again at its volume, to 0.003 eV/Å, and found its force constants by perturbation theory, at 300 eV and Γ. They were interpolated to 4×4×4 wavevectors, with the long-ranged forces of the Born charges. A mode's diffusivity sums its couplings to the others by the heat flux, and we gave that sum's delta function a Gaussian's standard deviation of 0.39 meV, which is four spacings of the lower half of the modes. The modes have Bose–Einstein statistics, and the structure is frozen at every temperature. Anharmonicity, the long free paths of sound waves, any electrons' heat and a film's interfaces are left out.", "known_error": "It usually reads low, and it failed its check on changes. For about 35 chalcogenide glasses and films at room temperature, it gave a median of about 0.75 of the measured value, and 0.6 to 1.15 for eight in ten. Most bulk selenides read about 0.7, as did Ge₂Sb₂Te₅, the best-measured film, while one laboratory's films and two Te-rich glasses mostly read high. It followed the changes among bulk Ge–Ga–Se glasses, but among like tellurides it did worse than assuming none. Other temperatures are unchecked, and many such glasses soften or crystallise below 600 K.", "at_300_k_w_per_m_k": 0.141, "along_x_y_and_z_at_300_k_w_per_m_k": [0.147, 0.157, 0.117], "by_temperature_w_per_m_k": {"100 K": 0.126, "150 K": 0.134, "200 K": 0.138, "250 K": 0.14, "300 K": 0.141, "400 K": 0.142, "500 K": 0.142, "600 K": 0.143}}, "dielectric_response": {"method": "Perturbation theory in r²SCAN+rVV10 by our DFT code, on one shifted k-point, with the ions' part from the harmonic modes at Γ. One soft mode can dominate that part in a cell.", "known_error": "These weren't checked against measurements, and defect levels in a quenched cell's gap can inflate them. In 99 chalcogenide cells the electronic constant was a median 6% above that of a method in VASP, and the static one 9%.", "electronic_dielectric_constant": 6.8, "static_dielectric_constant": 11.2, "mean_born_charges_e": {"Ge": 2.42, "Se": -0.99, "Te": 1.08}}, "run_times": ["r²SCAN+rVV10 relaxation, perturbation theory with a field and Allen–Feldman sums in our DFT code (100 atoms): 1,109 s on 16 vCPUs (AMD EPYC)."]}